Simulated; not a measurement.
{"molecule": "MoF3(NH2)", "what": "How amidotrifluoromolybdenum ionises, takes up an electron and breaks into ions, in the gas", "formula": "H2F3MoN", "ligands": {"NH2": "amido"}, "about": "Each species is calculated as one molecule in vacuum, in its lowest form found. Molecules are chosen to fill series, and some have never been made.", "series": ["The ions of MF3(NH2), in the gas", "The ions of MoF3X, in the gas", "The ions of MoFₙ(NH2), in the gas", "The ions of MoF₄₋ₙ(NH2)ₙ, in the gas", "Ions by the loss of F from MF3(NH2), in the gas", "Ions by the loss of F from MoF3X, in the gas", "Ions by the loss of F from MoFₙ(NH2), in the gas", "Ions by the loss of NH2 from MF3(NH2), in the gas", "Ions by the loss of X from MoF3X, in the gas", "Ions by the loss of NH2 from MoFₙ(NH2), in the gas"], "method": {"program": "PySCF 2.15.1, with density fitting. Our own code converges most of its orbitals, by direct minimisation, moves the atoms, and does some of its sums in a faster order.", "structures": "Relaxed in ωB97X-D3(BJ) and def2-TZVP (def2-SVP on C and H past 12 atoms), with core potentials beyond Kr, and with diffuse s and p functions for an anion. Differences of its forces gave the harmonic vibrations. Hirshfeld's charges and spins rest on spherical, spin-restricted Hartree–Fock atoms in their ground configurations, with fractional fillings.", "search": "A neutral's shapes, conformers and spins were searched with the learned potential OrbMol-v2, and then with DFT. Each ion was relaxed in its likely spins, first in def2-SVP, from the neutral's structure, from forms that the potential proposed and, with up to 8 atoms, from stretched and bent ones. It's the lowest form that any start reached, even if its bonds changed. Other isomers weren't searched for, and may lie lower.", "energies": "Differences of single points on those structures, with all electrons and scalar relativity (X2C), in x2c-TZVPPall with diffuse s, p and d functions (on H, x2c-TZVPall with a diffuse s). Each electronic state is the lowest found in ωB97X-D3(BJ), and the other methods start from it. Open shells are unrestricted, and so is a singlet where that was found to lower it. The main method is ωB97M-V, whose VV10 term is added after convergence, and B2GP-PLYP is a double hybrid. Each species has the spin that is lowest in ωB97M-V, unless all three other functionals put another lower. PBE0, and r²SCAN more so, tend to spread a hole or an extra electron too widely, which makes such ions too stable. An anion counts only if it holds its electron, in ωB97M-V and at its own structure, since the energy of one that doesn't depends on the basis.", "CCSD(T)": "On BHandHLYP's determinant of the same state, in x2c-QZVPPall with diffuse s to f functions (on H, x2c-TZVPPall with diffuse s and p). The empty orbitals are cut to the natural ones with fillings over about 10⁻⁴, and MP2 adds the rest. The valence is correlated, with the outer core of groups 1 to 12 and the filled d shell of groups 13 and 14. It isn't extrapolated to a complete basis.", "shared_terms": "Every method's value includes the same spin–orbit shift, from two-component X2C with Boettger's screening, in a split-valence basis, with 30% exact and 70% non-collinear Slater exchange, whose spin part is scaled where a transition metal's spin would otherwise change. In tests that scaling itself lowered a state by up to 0.14 eV (2% of an ionisation energy), and which states had it isn't recorded. The shift can also miss much of a degenerate level's lowering, which matters most in small radicals of heavy metals. Adiabatic values and thresholds are for 0 K, with the same unscaled zero-point energies. Vertical ones have none. An affinity is positive where the anion lies below the neutral.", "neutrals_whose_search_was_refined_in_PBE0-D3(BJ)_in_dft": ["MoF3(NH2)", "MoF3", "NH2"]}, "checks_against_measurements": ["On 24 measured vertical ionisation energies of transition metals' compounds (d⁰ and d¹⁰ halides and oxides, metallocenes and two carbonyls), ωB97M-V is off by a mean of 0.22 eV (2.3%), which passes the limit of 5% that was set beforehand, as do its trends. It had no case like this one, so this counts as unchecked.", "On 23 measured adiabatic ionisation energies of transition metals' compounds (small oxides, carbonyls, Cp compounds and three monofluorides), ωB97M-V is off by a mean of 0.22 eV (2.9%), which passes the limit of 5% that was set beforehand, as do its trends. It had no case like this one, so this counts as unchecked.", "On 36 measured adiabatic electron affinities of transition metals' compounds (mostly oxides and carbonyls, with only two halides), ωB97M-V is off by a mean of 0.20 eV (9.8%), which passes the limit of 12% that was set beforehand, as do its trends. It had no case like this one, so this counts as unchecked.", "On 14 measured vertical detachment energies (two thirds of them of metal halides' closed-shell anions), ωB97M-V is off by a mean of 0.13 eV (2.7%), but that is too few to judge. It gave no value for 1 more. Its mean signed error is -2.0%, and its largest is 0.22 eV. Its differences between related molecules are 17% off, and 5 of the 5 that are clearly not zero have the right sign. The other methods' mean errors are PBE0-D3(BJ) 11.1% on 14, r²SCAN-D4 15.0% on 14, B2GP-PLYP-D3(BJ) 5.4% on 14, CCSD(T) 1.2% on 14.", "On 16 measured thresholds of dissociative ionisation (of halomethanes, three hydrides and three carbonyls), ωB97M-V is off by a mean of 0.25 eV (2.1%), which passes the limit of 3% that was set beforehand, as do its trends. It had no case like this one, so this counts as unchecked.", "Vertical affinities and the other thresholds have no check of their own."], "check_of_the_search": "120 of these molecules, of up to 25 atoms, were drawn at random and calculated again from other starts, with twice the search. Of 63 main-group ones, 59 kept their ionisation energies and adiabatic affinity within 0.05 eV (about 0.5% of an ionisation energy), and in 1 a value changed by over 0.2 eV or only one search found the ion. Of 57 with a transition metal, 54 kept their ionisation energies and adiabatic affinity within 0.05 eV (about 0.5% of an ionisation energy), and in none a value changed by over 0.2 eV or only one search found the ion.", "check_in_a_second_code": "Psi4 1.11 repeated ωB97M-V's single points for 56 small molecules drawn at random, from its own first guess and with no search for the electronic state. Of 99 adiabatic ionisation energies and affinities, 88 agree within 0.02 eV (about 0.2% of an ionisation energy, or 1% of an affinity), and 9 differ by over 0.1 eV. In 8 of those Psi4's total energies are the higher, as they would be if it stopped in a higher state. The median difference is 0.3 meV. ", "doubts": ["Some of these results are doubtful; see the notes after them."], "ionisation": {"vertical_ionisation_energy": {"eV": {"ωB97M-V": 8.82, "PBE0-D3(BJ)": 8.73, "r²SCAN-D4": 8.36, "B2GP-PLYP-D3(BJ)": 8.91, "CCSD(T)": 8.64}, "agreement": "They agree on its sign, and span 0.55 eV (6% of ωB97M-V's).", "of_which_eV": {"spin–orbit": 0.0}}, "adiabatic_ionisation_energy": {"eV": {"ωB97M-V": 8.23, "PBE0-D3(BJ)": 8.11, "r²SCAN-D4": 7.89, "B2GP-PLYP-D3(BJ)": 8.09, "CCSD(T)": 8.13}, "agreement": "They agree on its sign, and span 0.34 eV (4% of ωB97M-V's).", "of_which_eV": {"zero-point": 0.04, "spin–orbit": 0.0}}, "the_ion's_relaxation_from_the_neutral's_structure_in_ωB97M-V_eV": -0.63, "the_orbital_that_is_emptied_in_ωB97M-V": {"percent_on": {"Mo 4d": 62, "F 2p": 20, "N 2p": 13, "beyond the free atoms' filled and partly filled shells": 5}, "rms_radius_Å": 1.4, "without_that_electron_it_is_a": "doublet"}}, "attachment": {"vertical_electron_affinity": {"eV": {"ωB97M-V": 0.62, "PBE0-D3(BJ)": 0.46, "r²SCAN-D4": 0.38, "B2GP-PLYP-D3(BJ)": 0.43, "CCSD(T)": 0.54}, "agreement": "They agree on its sign, and span 0.24 eV (39% of ωB97M-V's).", "of_which_eV": {"spin–orbit": 0.01}}, "adiabatic_electron_affinity": {"eV": {"ωB97M-V": 1.6, "PBE0-D3(BJ)": 1.48, "r²SCAN-D4": 1.41, "B2GP-PLYP-D3(BJ)": 1.55, "CCSD(T)": 1.67}, "agreement": "They agree on its sign, and span 0.26 eV (16% of ωB97M-V's).", "of_which_eV": {"zero-point": 0.03, "spin–orbit": 0.0}}, "anion's_vertical_detachment_energy": {"eV": {"ωB97M-V": 2.61, "PBE0-D3(BJ)": 2.54, "r²SCAN-D4": 2.27, "B2GP-PLYP-D3(BJ)": 2.54, "CCSD(T)": 2.59}, "agreement": "They agree on its sign, and span 0.34 eV (13% of ωB97M-V's).", "of_which_eV": {"spin–orbit": 0.0}}, "the_ion's_relaxation_from_the_neutral's_structure_in_ωB97M-V_eV": -0.95, "the_extra_electron's_orbital_in_the_relaxed_anion_in_ωB97M-V": {"percent_on": {"Mo 4d": 74, "F 2p": 20, "beyond the free atoms' filled and partly filled shells": 5}, "rms_radius_Å": 1.3, "without_that_electron_it_is_a": "triplet"}}, "breaking": {"a_threshold_is": "The least energy that an electron has to bring, for two parts at rest in their lowest forms. An ion can appear later than that, since no barrier or rate of breaking is calculated, and attachment happens only at the molecule's resonances, which aren't calculated either. A negative threshold means that the step gives out energy. To break a bond into neutrals or an ion pair, an electron usually has to excite the molecule first, which can take several eV more than the energy given. Only the breaks that are listed were calculated, and another, such as one within a ligand or the loss of H2 or HX, may need less.", "breaks": [{"parts": [{"species": "MoF2(NH2)", "name": "amidodifluoromolybdenum", "spins": {"MoF2(NH2)": "quartet", "MoF2(NH2)⁺": "triplet", "MoF2(NH2)⁻": "triplet"}, "in_ωB97M-V_eV": {"adiabatic ionisation energy": 8.42, "adiabatic electron affinity": 0.76}}, {"species": "F", "name": "fluorine atom", "spins": {"F": "doublet", "F⁺": "triplet", "F⁻": "singlet"}, "in_ωB97M-V_eV": {"adiabatic ionisation energy": 17.43, "adiabatic electron affinity": 3.34}}], "thresholds": [{"bond dissociation energy at 0 K": "MoF3(NH2) → MoF2(NH2) + F", "eV": {"ωB97M-V": 4.57, "PBE0-D3(BJ)": 4.49, "r²SCAN-D4": 4.75, "B2GP-PLYP-D3(BJ)": 4.57, "CCSD(T)": 4.52}, "agreement": "They agree on its sign, and span 0.26 eV (6% of ωB97M-V's).", "of_which_eV": {"zero-point": -0.06, "spin–orbit": 0.0}}, {"dissociative ionisation": "e⁻ + MoF3(NH2) → MoF2(NH2)⁺ + F + 2 e⁻", "eV": {"ωB97M-V": 12.99, "PBE0-D3(BJ)": 12.87, "r²SCAN-D4": 12.95, "B2GP-PLYP-D3(BJ)": 12.97, "CCSD(T)": 12.93}, "agreement": "They agree on its sign, and span 0.12 eV (1% of ωB97M-V's).", "of_which_eV": {"zero-point": -0.04, "spin–orbit": 0.0}, "dissociation_energy_of_MoF3(NH2)⁺_into_these_in_ωB97M-V_eV": 4.76}, {"dissociative ionisation": "e⁻ + MoF3(NH2) → MoF2(NH2) + F⁺ + 2 e⁻", "eV": {"ωB97M-V": 22.0, "PBE0-D3(BJ)": 21.92, "r²SCAN-D4": 22.27, "B2GP-PLYP-D3(BJ)": 21.94, "CCSD(T)": 21.84}, "agreement": "They agree on its sign, and span 0.43 eV (2% of ωB97M-V's).", "of_which_eV": {"zero-point": -0.06, "spin–orbit": 0.0}, "dissociation_energy_of_MoF3(NH2)⁺_into_these_in_ωB97M-V_eV": 13.77}, {"dissociative attachment": "e⁻ + MoF3(NH2) → MoF2(NH2)⁻ + F", "eV": {"ωB97M-V": 3.81, "PBE0-D3(BJ)": 3.87, "r²SCAN-D4": 4.1, "B2GP-PLYP-D3(BJ)": 3.83, "CCSD(T)": 3.69}, "agreement": "They agree on its sign, and span 0.41 eV (11% of ωB97M-V's).", "of_which_eV": {"zero-point": -0.09, "spin–orbit": 0.0}, "dissociation_energy_of_MoF3(NH2)⁻_into_these_in_ωB97M-V_eV": 5.41}, {"dissociative attachment": "e⁻ + MoF3(NH2) → MoF2(NH2) + F⁻", "eV": {"ωB97M-V": 1.24, "PBE0-D3(BJ)": 1.27, "r²SCAN-D4": 1.46, "B2GP-PLYP-D3(BJ)": 1.22, "CCSD(T)": 1.18}, "agreement": "They agree on its sign, and span 0.28 eV (23% of ωB97M-V's).", "of_which_eV": {"zero-point": -0.06, "spin–orbit": 0.0}, "dissociation_energy_of_MoF3(NH2)⁻_into_these_in_ωB97M-V_eV": 2.84}, {"ion pair": "e⁻ + MoF3(NH2) → MoF2(NH2)⁺ + F⁻ + e⁻", "eV": {"ωB97M-V": 9.66, "PBE0-D3(BJ)": 9.65, "r²SCAN-D4": 9.67, "B2GP-PLYP-D3(BJ)": 9.62, "CCSD(T)": 9.59}, "agreement": "They agree on its sign, and span 0.08 eV (1% of ωB97M-V's).", "of_which_eV": {"zero-point": -0.04, "spin–orbit": 0.0}}]}, {"parts": [{"species": "MoF3", "name": "molybdenum trifluoride", "spins": {"MoF3": "quartet", "MoF3⁺": "triplet", "MoF3⁻": "quintet"}, "in_ωB97M-V_eV": {"adiabatic ionisation energy": 9.54, "adiabatic electron affinity": 1.19}}, {"species": "NH2", "name": "amino radical", "spins": {"NH2": "doublet", "NH2⁺": "triplet", "NH2⁻": "singlet"}, "in_ωB97M-V_eV": {"adiabatic ionisation energy": 11.11, "adiabatic electron affinity": 0.67}}], "thresholds": [{"bond dissociation energy at 0 K": "MoF3(NH2) → MoF3 + NH2", "eV": {"ωB97M-V": 2.87, "PBE0-D3(BJ)": 2.86, "r²SCAN-D4": 2.94, "B2GP-PLYP-D3(BJ)": 2.92, "CCSD(T)": 2.87}, "agreement": "They agree on its sign, and span 0.08 eV (3% of ωB97M-V's).", "of_which_eV": {"zero-point": -0.17, "spin–orbit": 0.0}}, {"dissociative ionisation": "e⁻ + MoF3(NH2) → MoF3⁺ + NH2 + 2 e⁻", "eV": {"ωB97M-V": 12.41, "PBE0-D3(BJ)": 12.39, "r²SCAN-D4": 12.25, "B2GP-PLYP-D3(BJ)": 12.42, "CCSD(T)": 12.43}, "agreement": "They agree on its sign, and span 0.18 eV (1% of ωB97M-V's).", "of_which_eV": {"zero-point": -0.16, "spin–orbit": -0.01}, "dissociation_energy_of_MoF3(NH2)⁺_into_these_in_ωB97M-V_eV": 4.18}, {"dissociative ionisation": "e⁻ + MoF3(NH2) → MoF3 + NH2⁺ + 2 e⁻", "eV": {"ωB97M-V": 13.98, "PBE0-D3(BJ)": 13.96, "r²SCAN-D4": 14.02, "B2GP-PLYP-D3(BJ)": 14.0, "CCSD(T)": 14.0}, "agreement": "They agree on its sign, and span 0.06 eV (0% of ωB97M-V's).", "of_which_eV": {"zero-point": -0.23, "spin–orbit": 0.0}, "dissociation_energy_of_MoF3(NH2)⁺_into_these_in_ωB97M-V_eV": 5.75}, {"dissociative attachment": "e⁻ + MoF3(NH2) → MoF3⁻ + NH2", "eV": {"ωB97M-V": 1.68, "PBE0-D3(BJ)": 1.67, "r²SCAN-D4": 1.76, "B2GP-PLYP-D3(BJ)": 1.7, "CCSD(T)": 1.6}, "agreement": "They agree on its sign, and span 0.16 eV (10% of ωB97M-V's).", "of_which_eV": {"zero-point": -0.21, "spin–orbit": 0.0}, "dissociation_energy_of_MoF3(NH2)⁻_into_these_in_ωB97M-V_eV": 3.28}, {"dissociative attachment": "e⁻ + MoF3(NH2) → MoF3 + NH2⁻", "eV": {"ωB97M-V": 2.2, "PBE0-D3(BJ)": 2.32, "r²SCAN-D4": 2.4, "B2GP-PLYP-D3(BJ)": 2.28, "CCSD(T)": 2.15}, "agreement": "They agree on its sign, and span 0.25 eV (11% of ωB97M-V's).", "of_which_eV": {"zero-point": -0.18, "spin–orbit": 0.0}, "dissociation_energy_of_MoF3(NH2)⁻_into_these_in_ωB97M-V_eV": 3.8}, {"ion pair": "e⁻ + MoF3(NH2) → MoF3⁺ + NH2⁻ + e⁻", "eV": {"ωB97M-V": 11.74, "PBE0-D3(BJ)": 11.85, "r²SCAN-D4": 11.72, "B2GP-PLYP-D3(BJ)": 11.77, "CCSD(T)": 11.71}, "agreement": "They agree on its sign, and span 0.14 eV (1% of ωB97M-V's).", "of_which_eV": {"zero-point": -0.17, "spin–orbit": -0.01}}]}], "notes": ["In ωB97M-V the lowest dissociative ionisation here is e⁻ + MoF3(NH2) → MoF3⁺ + NH2 + 2 e⁻, at 12.41 eV. It's the lowest in the other methods too.", "In ωB97M-V the lowest dissociative attachment here is e⁻ + MoF3(NH2) → MoF2(NH2) + F⁻, at 1.24 eV. It's the lowest in the other methods too."]}, "structures": [{"species": "MoF3(NH2)", "spin": "triplet", "⟨S²⟩_in_ωB97M-V": 2.01, "spins_relaxed": ["singlet", "triplet"], "electronic_energies_of_other_low_spins_over_this_one_eV": {"singlet": {"ωB97M-V": 0.17, "PBE0-D3(BJ)": 0.23, "r²SCAN-D4": 0.27, "B2GP-PLYP-D3(BJ)": 0.24, "note": "This is a mixture of spins (⟨S²⟩ is 0.67 in ωB97M-V), so the pure singlet's gap may differ much."}}, "in_ωB97X-D3(BJ)": {"parts": [{"part": "Mo", "count": 1, "Hirshfeld_charge_e": 0.91, "Hirshfeld_spin": 1.63}, {"part": "F", "count": 1, "distances_Å": {"Mo–F": 1.878}, "Hirshfeld_charge_e": -0.28, "Hirshfeld_spin": 0.13}, {"part": "F", "count": 2, "distances_Å": {"Mo–F": 1.863}, "Hirshfeld_charge_e": -0.27, "Hirshfeld_spin": 0.07}, {"part": "NH2", "count": 1, "distances_Å": {"Mo–N": 1.903}, "Hirshfeld_charge_e": -0.09, "Hirshfeld_spin": 0.09}], "angles_degrees": {"F–Mo–F": [107, 108, 116], "F–Mo–N": [91, 115, 116]}, "zero_point_energy_eV": 0.853, "harmonic_wavenumbers_cm⁻¹": "33 117 155 170 187 408 417 650 673 680 719 748 1565 3564 3669", "atoms_Å": "Mo 0.000 0.000 0.000; F 1.690 -0.271 0.773; F -1.160 0.593 1.332; F 0.228 1.145 -1.452; N -0.120 -1.849 -0.433; H 0.637 -2.473 -0.187; H -0.873 -2.319 -0.915"}}, {"species": "MoF3(NH2)⁺", "spin": "doublet", "⟨S²⟩_in_ωB97M-V": 0.76, "spins_relaxed": ["doublet", "quartet"], "starts_relaxed": {"by the learned potential": 28, "by DFT": 10}, "in_ωB97X-D3(BJ)": {"parts": [{"part": "Mo", "count": 1, "Hirshfeld_charge_e": 1.22, "Hirshfeld_spin": 0.83}, {"part": "F", "count": 2, "distances_Å": {"Mo–F": 1.788}, "Hirshfeld_charge_e": -0.14, "Hirshfeld_spin": 0.03}, {"part": "F", "count": 1, "distances_Å": {"Mo–F": 1.794}, "Hirshfeld_charge_e": -0.14, "Hirshfeld_spin": 0.09}, {"part": "NH2", "count": 1, "distances_Å": {"Mo–N": 1.832}, "Hirshfeld_charge_e": 0.18, "Hirshfeld_spin": 0.01}], "angles_degrees": {"F–Mo–F": [111, 112, 122], "F–Mo–N": [101, 104]}, "zero_point_energy_eV": 0.893, "harmonic_wavenumbers_cm⁻¹": "104 140 182 220 226 248 720 750 772 806 812 844 1569 3458 3559", "atoms_Å": "Mo 0.000 0.000 0.000; F 1.731 0.093 0.438; F -1.288 0.502 1.135; F -0.288 0.621 -1.658; N -0.300 -1.789 -0.255; H -0.207 -2.496 0.476; H -0.581 -2.184 -1.153"}}, {"species": "MoF3(NH2)⁻", "spin": "quartet", "⟨S²⟩_in_ωB97M-V": 3.76, "spins_relaxed": ["doublet", "quartet"], "electronic_energies_of_other_low_spins_over_this_one_eV": {"doublet": {"ωB97M-V": 0.19, "PBE0-D3(BJ)": 0.34, "r²SCAN-D4": 0.3, "B2GP-PLYP-D3(BJ)": 0.33, "note": "This is a mixture of spins (⟨S²⟩ is 0.92 in ωB97M-V), so the pure doublet's gap may differ much."}}, "starts_relaxed": {"by the learned potential": 48, "by DFT": 16}, "in_ωB97X-D3(BJ)": {"parts": [{"part": "Mo", "count": 1, "Hirshfeld_charge_e": 0.51, "Hirshfeld_spin": 2.64}, {"part": "F", "count": 2, "distances_Å": {"Mo–F": 2.015}, "Hirshfeld_charge_e": -0.44, "Hirshfeld_spin": 0.11}, {"part": "F", "count": 1, "distances_Å": {"Mo–F": 1.937}, "Hirshfeld_charge_e": -0.38, "Hirshfeld_spin": 0.07}, {"part": "NH2", "count": 1, "distances_Å": {"Mo–N": 1.957}, "Hirshfeld_charge_e": -0.24, "Hirshfeld_spin": 0.06}], "angles_degrees": {"F–Mo–F": [92, 93, 168], "F–Mo–N": [91, 92, 137]}, "zero_point_energy_eV": 0.818, "harmonic_wavenumbers_cm⁻¹": "28 100 144 151 185 449 489 517 525 573 652 659 1540 3542 3643", "atoms_Å": "Mo 0.000 0.000 0.000; F 1.873 -0.568 0.480; F -1.953 0.486 -0.063; F 0.569 1.800 -0.437; N -0.301 -1.678 -0.961; H 0.469 -2.265 -1.255; H -1.119 -1.826 -1.538"}}], "notes_on_the_results": {"doubts": ["The quintet of MoF2(NH2)⁻ lies too close to its triplet to be sure of its spin.", "In the reference determinant of B2GP-PLYP-D3(BJ), MoF2(NH2)⁻ is a mixture of spins (⟨S²⟩ is 2.24, against 2.00 for a pure triplet), which makes B2GP-PLYP-D3(BJ) less sure.", "The triplet of MoF3⁻ lies too close to its quintet to be sure of its spin.", "In the reference determinant of B2GP-PLYP-D3(BJ), MoF3(NH2)⁺ at the neutral's structure is a mixture of spins (⟨S²⟩ is 1.11, against 0.75 for a pure doublet), which makes B2GP-PLYP-D3(BJ) less sure.", "In the reference determinant of CCSD(T), MoF3(NH2)⁻ at the neutral's structure is a mixture of spins (⟨S²⟩ is 0.92, against 0.75 for a pure doublet), which makes CCSD(T) and B2GP-PLYP-D3(BJ) less sure."]}, "run_times": ["ωB97X-D3(BJ) relaxations of a neutral species, with its vibrations, and its single points in four functionals and with spin–orbit coupling, and its ions at that structure, its Hartree–Fock orbitals and its dipole in small fields, in PySCF, 5 runs (1 to 7 atoms): 14 to 1,303 s each on 4 vCPUs (AMD EPYC).", "CCSD(T) in a quadruple-zeta basis, in PySCF, 18 runs (4 to 7 atoms): 152 to 1,589 s each on 16 vCPUs (AMD EPYC, Intel Xeon).", "search over the ions' shapes, conformers and spins, with the learned potential OrbMol-v2, 4 runs (3 to 7 atoms): 16 to 40 s each on 4 vCPUs (AMD EPYC, Intel Xeon).", "ωB97X-D3(BJ) relaxations of a cation, with its vibrations, and its single points in four functionals and with spin–orbit coupling, in PySCF, 5 runs (1 to 7 atoms): 10 to 1,019 s each on 4 vCPUs (AMD EPYC).", "ωB97X-D3(BJ) relaxations of an anion, with its vibrations, and its single points in four functionals and with spin–orbit coupling, in PySCF, 5 runs (1 to 7 atoms): 13 to 2,577 s each on 4 vCPUs (AMD EPYC).", "search over shapes, conformers and spins, with the learned potential OrbMol-v2 (6 atoms): 39 s on 4 vCPUs (Intel Xeon).", "CCSD(T) in a quadruple-zeta basis, in PySCF, 6 runs (1 to 3 atoms): 7 to 10 s each on 4 vCPUs (AMD EPYC)."]}